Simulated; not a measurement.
{"formula": "MgNi2O4", "space_group": "Cm", "property": "band gap and magnetic moments under pressure", "method": {"name": "r²SCAN+U (U = 2.4 eV on Ni), from cells of slightly less and more volume with the shape and atoms relaxed, at 0 K", "program": "dft", "known_error": "In our tests of r²SCAN on nine mostly stiff crystals without moments, the gap's dE/d ln V was on average 1.0 eV from the measured one and its dE/dP 7 meV per GPa, though a soft crystal's error per GPa can be many times that, and those tests say nothing of a magnet's slopes."}, "notes": ["The remaining notes are on the crystal's structure and ground state.", "In our tests on oxides of divalent Mn or Ni, the gap in r²SCAN with a U was mostly too narrow, by up to 1.8 eV.", "r²SCAN+U can choose the wrong magnetic order, or give one to a crystal that really has none.", "With a U, an order of the d orbitals can distort a crystal far more than it really does."], "caution": "Some of these results are doubtful; see the notes after them.", "values": {"gap_slope_with_pressure_meV_per_GPa": -0.1, "gap_slope_with_log_volume_eV": 0.01, "least_direct_gap_slope_with_log_volume_eV": 0.83, "log_moment_slope_with_log_volume": 0.66, "hydrostatic_bulk_modulus_GPa": 179}, "structure": {"cell": {"a": 10.057, "b": 5.797, "c": 14.3, "beta": 90.88}, "sites": [["Mg", "2a", 0, 0, 0], ["Mg", "2a", 0.0059, 0, 0.6173], ["Mg", "2a", 0.0133, 0, 0.2349], ["Mg", "2a", 0.3337, 0, 0.6661], ["Mg", "2a", 0.3491, 0, 0.9006], ["Mg", "2a", 0.6634, 0, 0.3343], ["Ni", "2a", 0.1715, 0, 0.45], ["Ni", "2a", 0.3384, 0, 0.2833], ["Ni", "2a", 0.5066, 0, 0.117], ["Ni", "2a", 0.6745, 0, 0.9502], ["Ni", "2a", 0.6759, 0, 0.568], ["Ni", "2a", 0.8427, 0, 0.7837], ["Ni", "4b", 0.0916, 0.2493, 0.7834], ["Ni", "4b", 0.2565, 0.2501, 0.117], ["Ni", "4b", 0.42, 0.2496, 0.4505], ["O", "2a", 0.0192, 0, 0.3722], ["O", "2a", 0.1552, 0, 0.7143], ["O", "2a", 0.1922, 0, 0.1851], ["O", "2a", 0.323, 0, 0.5288], ["O", "2a", 0.3555, 0, 0.0378], ["O", "2a", 0.4835, 0, 0.3816], ["O", "2a", 0.5286, 0, 0.8518], ["O", "2a", 0.6575, 0, 0.1964], ["O", "2a", 0.6935, 0, 0.7041], ["O", "2a", 0.8206, 0, 0.0486], ["O", "2a", 0.855, 0, 0.5202], ["O", "2a", 0.9944, 0, 0.8628], ["O", "4b", 0.0837, 0.2274, 0.5215], ["O", "4b", 0.0949, 0.2764, 0.0455], ["O", "4b", 0.2537, 0.2763, 0.8547], ["O", "4b", 0.2588, 0.2233, 0.3783], ["O", "4b", 0.4183, 0.2241, 0.1884], ["O", "4b", 0.4302, 0.2739, 0.7121]], "relaxed_in": "r²SCAN+U (U = 2.4 eV on Ni)", "starting_structure": "a calculated one from the Materials Project"}, "ground_state": {"method": "r²SCAN+U", "program": "dft", "energy_above_hull_meV_per_atom": 44, "band_gap_eV": 0.19, "magnetic_order": "ferrimagnetic"}, "notes_on_the_results": {"notes": ["With 1% less and more volume (steps of 0.01 in ln V), and the shape and atoms relaxed, in the same magnetic order, the pressure changes by +1.83 and −1.75 GPa, which is a bulk modulus of 179 GPa. Each 1% of volume changes a by 0.30%, b by 0.37% and c by 0.33%, and the angles too.", "The r²SCAN+U gap changes by −1 meV when squeezed and by 0 meV when stretched, so dE/d ln V is 0.01 eV and dE/dP is −0.1 meV per GPa.", "The least direct gap changes by −9 meV when squeezed and by +8 meV when stretched, so its dE/d ln V is 0.83 eV and its dE/dP is −4.6 meV per GPa.", "The integral of the spin density's size, which is 0.33 μB per atom, changes by −0.64% when squeezed and by +0.67% when stretched, so d ln m/d ln V is 0.66. The net moment doesn't change.", "A slope of under 1 eV in the volume is within the method's error, so even its sign is unsure.", "The remaining notes are on the crystal's structure and ground state.", "The crystal's relaxation began in space group P3m1 with 42 atoms in the primitive cell, and didn't keep that symmetry.", "Another structure of this formula, one from our own calculations in space group Imma, lies 41 meV per atom below the crystal.", "In rougher runs, whose k-points may differ, another magnetic order lies only 3.9 meV per magnetic atom above the one that is given, and has a gap in r²SCAN+U that is about 0.3 eV wider."]}, "run_times": {"this_property": ["r²SCAN+U relaxation in a fixed cell, 7 runs (42 atoms, 120 k-points, spin-polarised): from 3.6 min (1 step) to 15 min (5 steps) on 16 vCPUs (Intel Xeon), summing to 63 min.", "r²SCAN+U single point with band energies, 3 runs (42 atoms, 120 k-points, spin-polarised): from 5.1 min to 6.4 min (both of those: bands at 106 k-points) on 16 vCPUs (Intel Xeon), summing to 17 min.", "Together these used 21 vCPU-hours."]}}